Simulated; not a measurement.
{"formula": "Cs2SnS3", "space_group": "C2/m", "property": "effective masses", "method": {"name": "r²SCAN+rVV10 without spin–orbit coupling or phonons, as the bare bands' conductivity masses, averaged over each edge's carriers at 300 K", "program": "The DFT code and BoltzTraP2 26.3.1", "known_error": "In our tests against HSE06 with spin–orbit coupling, r²SCAN's mean masses were 8% off for the electrons of 12 semiconductors and 13% off for the holes of nine, which were mostly too light."}, "notes": ["A carrier's mass is the harmonic mean over directions.", "The distance to the next band is the least at one k-point, among the states within 0.1 eV of the edge.", "The remaining notes are on the crystal's structure and ground state.", "The gap in r²SCAN+rVV10 is typically 20 to 30% too narrow, by our tests."], "structure": {"cell": {"a": 14.172, "b": 7.244, "c": 10.157, "beta": 124.76}, "sites": [["Cs", "4i", 0.0808, 0, 0.3609], ["Cs", "4i", 0.307, 0, 0.1848], ["Sn", "4i", 0.3787, 0, 0.811], ["S", "4g", 0, 0.25, 0], ["S", "4i", 0.1995, 0, 0.7726], ["S", "4i", 0.3862, 0, 0.5869]], "relaxed_in": "r²SCAN+rVV10", "starting_structure": "a calculated one, made by putting other elements into a structure from the Materials Project or the Crystallography Open Database and relaxing it with the learned potential PET-OMat"}, "values": {"electron_mass_mₑ": 0.56, "electron_masses_by_direction_mₑ": {"at 13° from c": 0.5, "along b": 0.51, "at 13° from the normal to the bc plane": 0.72}, "electron_density_of_states_mass_mₑ": 0.52, "effective_density_of_conduction_states_at_300_K_per_cm3": 9.4e+18, "conduction_bottom_at": "Γ", "distance_to_the_next_conduction_band_eV": 0.17, "hole_mass_mₑ": 2.5, "hole_masses_by_direction_mₑ": {"along b": 1.2, "at 9° from c": 4.5, "at 9° from the normal to the bc plane": 7.1}, "hole_density_of_states_mass_mₑ": 2.8, "effective_density_of_valence_states_at_300_K_per_cm3": 1.2e+20, "valence_top_at": "Γ", "distance_to_the_next_valence_band_eV": 0.0}, "ground_state": {"method": "r²SCAN+rVV10", "program": "dft", "energy_above_hull_meV_per_atom": 0, "magnetic_order": "none"}, "run_times": {"this_property": ["r²SCAN+rVV10 single point with band energies, 5 runs (12 atoms, 30 k-points): from 6 s (bands at 37 k-points) to 34 s (bands at 320 k-points) on 16 vCPUs (Intel Xeon), summing to 1.8 min.", "r²SCAN+rVV10 single point with band energies (12 atoms, 30 k-points, bands at 5 k-points): 7 s on 4 vCPUs (AMD EPYC).", "BoltzTraP2, band interpolation and Boltzmann transport (12 atoms, 10 bands, 489 irreducible k-points): 17 s on 4 vCPUs (Intel Xeon).", "Together these used 30 vCPU-minutes."]}}